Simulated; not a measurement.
{"formula": "Ba5P2O2", "space_group": "Ima2", "property": "spontaneous polarisation and its reversal", "method": {"name": "r²SCAN+rVV10, by the Berry phase along a path from a relaxed non-polar structure, at 0 K", "program": "The DFT code, with our own scripts for that structure, the path, the branch and the barrier", "known_error": "In our tests on 22 ferroelectric phases, the polarisation at 0 K was typically 28% from the one measured at finite temperature and usually too high, by half or more in all five with barriers under 5 meV per atom. At worst it was 6.6 times the measured one in SrBi₂Ta₂O₉ and 3.5 times in Sn₂P₂S₆, or 1.9 and 2.3 times other published values, which we took up only after seeing those misses. No measurement tests the barrier or the field."}, "notes": ["The polarisation is the change from the reference, a non-polar structure halfway to the reversed crystal, on the one branch that the Berry phase follows over 7 points of a path from there to the crystal, which are interpolated and not relaxed. It is the charge that this route carries, and one that moves other atoms, or turns whole molecules, can give another size or the opposite sign.", "The reference was relaxed with its symmetry held, and is given with its own axes, origin and order of sites.", "The shifts of the crystal's sites run from the reference to the crystal, and are measured from the mean of the O atoms.", "The reference is the top of the path. Another route could be easier.", "The ideal field comes from the path's steepest slope of the energy against the polarisation, with the whole crystal turning over at once. Real crystals switch at far lower fields, by moving the walls between domains, if they don't break down first.", "Of four far references that were found, DFT was given only the two that a learned potential, PET-OMat, chose after relaxing each itself. No value here is the potential's.", "References were sought only in the crystal's primitive cell. An antipolar order that needs a larger cell wasn't tried, and could lie far lower, even below the crystal.", "The remaining notes are on the crystal's structure and ground state.", "The gap in r²SCAN+rVV10 is typically 20 to 30% too narrow, by our tests."], "caution": "Some of these results are doubtful; see the notes after them.", "structure": {"cell": {"a": 20.496, "b": 7.504, "c": 7.192}, "sites": [["Ba", "4b", 0.25, 0.1206, 0], ["Ba", "8c", 0.0138, 0.2443, 0.1445], ["Ba", "8c", 0.1409, 0.5624, 0.9267], ["P", "8c", 0.1085, 0.5199, 0.3866], ["O", "4a", 0, 0, 0.4008], ["O", "4b", 0.25, 0.0676, 0.3553]], "relaxed_in": "r²SCAN+rVV10", "starting_structure": "a calculated one from the Alexandria database"}, "values": {"spontaneous_polarisation_μC_per_cm2": 19.6, "switching_barrier_upper_bound_meV_per_atom": 32.8, "polar_well_depth_upper_bound_meV_per_atom": 32.8, "ideal_switching_field_upper_bound_MV_per_cm": 13.7, "its_components_along_the_axes_μC_per_cm2": {"c": 19.6}, "quanta_between_branches_μC_per_cm2": {"c": 20.8}, "shifts_along_the_polarisation_Å": {"Ba1": 0.88, "Ba2": 0.12, "Ba3": 0.35, "P": 0.06, "O1": 0.16, "O2": -0.16}, "reference_band_gap_eV": 1.08, "reference_energy_above_the_crystal_meV_per_atom": 32.8, "reference_structure": {"space_group": "Imma", "cell": {"a": 6.971, "b": 20.986, "c": 7.56}, "sites": [["Ba", "4e", 0, 0.25, 0.3965], ["Ba", "8g", 0.25, 0.0128, 0.25], ["Ba", "8h", 0, 0.1401, 0.9454], ["P", "8h", 0, 0.1065, 0.5247], ["O", "4a", 0, 0, 0], ["O", "4e", 0, 0.25, 0.0737]]}}, "ground_state": {"method": "r²SCAN+rVV10", "program": "dft", "energy_above_hull_meV_per_atom": 20, "magnetic_order": "none"}, "notes_on_the_results": {"notes": ["Those differ slightly, which adds to the error of any difference between the runs, and can by itself fail a check.", "The path has a gap at every point that was calculated.", "Another reference, in space group P4/mmm, lies 110 meV per atom above the crystal. Its unrelaxed path's barrier is 110 meV per atom. It gives the same polarisation.", "The search went on to far references, which take a large shear, or a shift of over 1.2 Å for some atom or 0.56 Å as a root mean square. Their paths' values are printed only for comparison, since a real crystal may well not switch by so long a route.", "A far one, in space group C2/c, lies 32.8 meV per atom above the crystal, which is lower than any near one, and so sets the depth of the polar well. Its unrelaxed path's barrier is 105 meV per atom, and it carries 22.0 μC/cm².", "A far one, in space group P4/mmm, lies 42.4 meV per atom above the crystal. Its unrelaxed path's barrier is 126 meV per atom, and it carries 22.0 μC/cm²."]}, "run_times": {"this_property": ["r²SCAN+rVV10 relaxation, 8 runs (18 atoms): from 8 s to 37 s (both of those: 24 k-points, 7 steps) on 16 vCPUs, summing to 2.3 min.", "r²SCAN+rVV10 single point, 2 runs (18 atoms): 17 s (72 k-points) and 17 s (75 k-points) on 16 vCPUs (Intel Xeon).", "r²SCAN+rVV10 single point, 2 runs (9 atoms): 10 s (150 k-points) and 16 s (144 k-points) on 4 vCPUs (Intel Xeon).", "r²SCAN+rVV10 single point with band energies, 5 runs: from 8 s (9 atoms, 100 k-points, bands at 70 k-points) to 20 s (18 atoms, 24 k-points, bands at 45 k-points) on 16 vCPUs, summing to 67 s.", "r²SCAN+rVV10 single point with band energies, 3 runs: from 10 s (9 atoms, 100 k-points, bands at 7 k-points) to 18 s (9 atoms, 72 k-points, bands at 14 k-points) on 4 vCPUs, summing to 45 s.", "r²SCAN+rVV10 single point with Berry-phase polarisation, 30 runs (18 atoms, 4×4×4 k-mesh): 6 to 34 s each on 16 vCPUs, summing to 7.0 min.", "r²SCAN+rVV10 single point with Berry-phase polarisation (18 atoms, 4×4×4 k-mesh): 18 s on 4 vCPUs (AMD EPYC).", "r²SCAN+rVV10 single point with Berry-phase polarisation (18 atoms, 4×4×4 k-mesh): 29 s on 16 vCPUs (AMD EPYC).", "The learned potential PET-OMat, screening of polarisation-switching paths (18 atoms, 4 paths): 19 s on 4 vCPUs (AMD EPYC).", "Together these used 3.2 vCPU-hours."]}}